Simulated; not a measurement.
{"formula": "Mg2CuZn", "space_group": "Cmcm", "property": "optical response and colour of a metal", "method": {"name": "r²SCAN", "program": "dft", "known_error": "In our tests on 21 metals, its reflectance near 633 nm missed the measured one by 4 percentage points in the median, but by 19 to 28 in copper, TiN and AuAl₂, and in an earlier test by 38 in VN."}, "notes": ["The spectrum is that of independent particles, without local fields or spin–orbit coupling. The free electrons' damping isn't calculated, but taken as 0.1 eV. The transitions between bands are smeared by 0.1 eV, and their lifetimes, which would smooth peaks and dips, are left out.", "A reflectance is a flat surface's at normal incidence, and the colour is that of its mirror reflection in daylight. They and ε are means over polarisations. The film is free-standing and has that mean ε, and the sunlight is AM1.5G. The sphere is far smaller than the wavelength, and a value for a range is a mean over photon energy.", "r²SCAN puts the filled d bands of Cu too high, so any transitions from them begin too low, in a true metal by some tenths of an eV.", "The lowest plasmon is taken as the first energy at which ε₁ rises through zero with an ε₂ under 2, or under 5 if that zero is sharp. The strongest peak of energy loss can lie far higher. Over 8 eV ε₁ often grazes zero, so the plasmon can be many eV wide, and another zero could have counted. Its energy hasn't been tested against measurement."], "caution": "The crystal's structure or ground state is in some doubt; see the notes after the results.", "values": {"unscreened_plasma_energy_of_free_electrons_eV": 5.94, "least_unscreened_plasma_energy_over_polarisations_eV": 4.42, "polarisation_of_plasmon_and_onset": "along b", "lowest_plasmon_eV": 11.69, "interband_onset_eV": null, "reflectance_percent": {"450 nm": 77, "550 nm": 81, "633 nm": 83, "650 nm": 83}, "permittivity_at_633_nm": {"ε1": -30, "ε2": 19}, "interband_ε2": {"0.5 eV": 73, "0.75 eV": 73, "1 eV": 88, "1.25 eV": 66, "1.5 eV": 48, "2 eV": 17, "3 eV": 7.0, "5 eV": 2.3}, "plasmonic_quality_−ε1/ε2_at_633_nm": 1.6, "colour_CIELAB": {"L*": 92, "a*": 0, "b*": 3, "C*": 3}, "sunlight_absorbed_by_an_opaque_piece_percent": 20, "daylight_through_a_10_nm_film_percent": 20, "width_of_hyperbolic_range_eV": 0.0, "absorption_of_a_small_sphere_in_water_um2_per_um3": {"400 to 700 nm": 9.7, "700 to 1350 nm": 1.7}, "mean_interband_ε2_from_800_to_2500_nm": 72}, "structure": {"cell": {"a": 8.133, "b": 6.61, "c": 4.95}, "sites": [["Mg", "8g", 0.1883, 0.3428, 0.25], ["Cu", "4a", 0, 0, 0], ["Zn", "4c", 0, 0.6803, 0.25]], "relaxed_in": "r²SCAN", "starting_structure": "a calculated one from the Alexandria database"}, "ground_state": {"method": "r²SCAN", "program": "dft", "energy_above_hull_meV_per_atom": 66, "magnetic_order": "none"}, "notes_on_the_results": {"notes": ["The free electrons' plasma energy is 5.94 eV (4.4 along a, 7.2 along b and 5.8 along c). The plasmon is given for light polarised along b, where the crystal conducts best. With the transitions between bands, the lowest plasmon lies at 11.69 eV, where that polarisation's ε₁ rises through zero and ε₂, with the free electrons' part, is 0.54.", "Up to 8 eV, the mean ε₂ of the transitions between bands has a local peak of 88 at 1.0 eV. For light polarised along b, the ε₂ of the transitions between bands is already over 1 at 0.3 eV, the lowest energy that is looked at, so no onset is given. A clear window, in which it stays under 1 just above the plasmon, is looked for only where the plasmon lies under 5 eV.", "At 633 nm, depending on the polarisation, it reflects 81% along a, 84% along b and 86% along c, a contrast of 5 points.", "The absorption of a small sphere of it in water has no strong, clear peak between 0.5 and 5 eV, but rises to 182 μm² per μm³ by 5 eV. The sphere's plasmon needs ε₁ near −3.5 and a small ε₂.", "From 0.47 eV to 1.04 eV, ε₁ is negative for one polarisation and positive for another. But to count as hyperbolic it has to be larger in size than ε₂ in both, and no such range is 0.05 eV wide. Within that stretch it comes nearest at 0.84 eV, where ε is 23 + 82i along a, −65 + 69i along b and 11 + 95i along c.", "The remaining notes are on the crystal's structure and ground state.", "Another structure of this formula, one from Alexandria in space group Cmcm too but with its atoms arranged differently, lies 43 meV per atom below the crystal."]}, "run_times": {"this_property": ["r²SCAN single point with independent-particle optics (8 atoms, 504 k-points, 252-point k-mesh for the optics, 93 bands, k·p interpolation between the k-points): 99 s on 4 vCPUs (Intel Xeon)."]}}